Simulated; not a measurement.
{"formula": "Mg7Sn5", "space_group": "C2/m", "property": "plasma frequency and Fermi velocity", "method": {"name": "r²SCAN", "program": "The DFT code and BoltzTraP2 26.3.1", "known_error": "In our tests on 28 metals, its plasma frequencies missed the measured ones by 13% in the median and were mostly too high, most of all in the magnets Fe and FeSn, at 1.7 and 2.6 times the measured."}, "notes": ["BoltzTraP2 interpolated the bands from 3981 irreducible k-points. The sums over the Fermi surface are at 300 K, without spin–orbit coupling. The plasma frequency is Drude's, unscreened. All electrons are taken to have one mean free path λ, which isn't calculated. Correlations that make electrons heavier are left out.", "The remaining notes are on the crystal's structure and ground state.", "r²SCAN puts grey tin, the reference for Sn, about 0.1 eV per atom too far below white tin, the metal (against the real difference in Mehl et al., arXiv:2010.07168). So a metal's formation energy can be about 0.1 eV too high for each Sn atom, as our fit to measured intermetallics also finds, with a wide scatter. That changes its energy above the hull only where elemental Sn is a competing phase."], "caution": "Some of these results are doubtful; see the notes after them.", "structure": {"cell": {"a": 15.778, "b": 3.35, "c": 12.36, "beta": 107.97}, "sites": [["Mg", "2a", 0, 0, 0], ["Mg", "4i", 0.1642, 0, 0.5301], ["Mg", "4i", 0.2608, 0, 0.8722], ["Mg", "4i", 0.4589, 0, 0.7104], ["Sn", "2d", 0, 0.5, 0.5], ["Sn", "4i", 0.1981, 0, 0.3036], ["Sn", "4i", 0.3887, 0, 0.0977]], "relaxed_in": "r²SCAN", "starting_structure": "a calculated one from the Alexandria database"}, "values": {"plasma_frequency_eV": 4.82, "rms_fermi_velocity_1e5_m_per_s": 9.12, "resistivity_times_mean_free_path_1e-16_ohm_m2": 23.7, "lowest_plasma_frequency_eV": 1.54, "highest_plasma_frequency_eV": 7.97, "resistivity_times_mean_free_path_along_best_axis_1e-16_ohm_m2": 9.71, "resistivity_times_mean_free_path_along_worst_axis_1e-16_ohm_m2": 115}, "ground_state": {"method": "r²SCAN", "program": "dft", "energy_above_hull_meV_per_atom": 134, "magnetic_order": "none"}, "notes_on_the_results": {"notes": ["The plasma frequency is 7.97 eV along b, 1.98 at 19° from a and 1.54 at 19° from the normal to the ab plane, with a root mean square of 4.82. On their own k-mesh, these sums have 0.28 states per eV and atom at the Fermi level.", "The resistivity times λ is 9.71 × 10⁻¹⁶ Ω m² along b, 67.2 at 19° from a and 115 at 19° from the normal to the ab plane, with a harmonic mean of 23.7.", "Its free electrons move almost only along one direction. Such a metal often opens a gap by a Peierls distortion, which needs a larger cell or less symmetry than the relaxation allows."]}, "run_times": {"this_property": ["r²SCAN single point with band energies, 10 runs (12 atoms, 192 k-points): from 15 s (bands at 320 k-points) to 1.7 min (bands at 1,366 k-points) on 16 vCPUs, summing to 6.9 min.", "BoltzTraP2, band interpolation and Boltzmann transport, 4 runs (12 atoms, 7 bands): from 6 s (74 irreducible k-points) to 15 s (1,366 irreducible k-points) on 4 vCPUs (AMD EPYC), summing to 36 s.", "BoltzTraP2, band interpolation and Boltzmann transport (12 atoms, 7 bands, 3,981 irreducible k-points): 78 s on 32 vCPUs (AMD EPYC).", "Together these used 2.6 vCPU-hours."]}}